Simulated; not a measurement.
{"series": "Quadrupole couplings: pairs of H in oxygen vacancies in amorphous InGaZnO₄", "what_changes": "its density, by the room that its melt was given", "about": "These values are gathered from the members' own records, and the series may have further members that aren't given here. A pair of members is compared in the methods that have both. The methods disagree on it if two put it in opposite orders, each by more than any stated margin, and it's otherwise too close to tell if one is within that margin. Signs are counted likewise. A percentage is null where the mean size is within the margin. Agreement between methods doesn't show that they're right.", "quantities": [{"quantity": "the mean over a film of the size of ²H's C_Q at a hydroxyl's H at charge +2, in MHz", "methods_and_checks": ["Plane-wave PAW DFT in VASP 6.6.1, with the potentials In_d, Ga_d_GW, Zn, O and H, at 450 eV, in a periodic amorphous cell of about 72 metal atoms, made self-consistent at the one k-point (¼, ¼, ¼). Each run begins with a rough one in PBEsol, which in a charged cell gives a BRMIX warning, as it starts from neutral atoms. Every run is a single point at a structure that r²SCAN relaxed in our DFT code, in a cell that a learned potential had quenched. A defect's structure is a minimum from a search about one site. It needn't be the lowest there, nor its charge the stable one. The cell has one defect for about 100 O, and a uniform background cancels any charge. Its O are matched to the perfect film's by the least movement, which also names any vacant site, and a distance from the defect is from the nearest of that site and its H. r²SCAN and LAK are meta-GGAs, and HSE06 is a screened hybrid. A quadrupole coupling, as NMR sees it, is C_Q = eQV_zz/h, where V_zz is the largest principal value in size of the electric field gradient at the nucleus, with the atoms at rest and no spin. η is that tensor's asymmetry, from 0 to 1, and near 1 the sign of C_Q means little. Q is 2.85783 for ²H, −25.58 for ¹⁷O, 772 for ¹¹⁵In, 107 for ⁷¹Ga and 122 for ⁶⁷Zn, in mb (Pyykkö, Mol. Phys. 116, 1328, 2018), the last good to 8%. The cores are frozen, so their polarisation is left out. The atoms described are any H, any hydroxyl's O, the nearest metal to any H on metal and, where electrons are trapped, the nearby metal or pair of metals whose spheres gain most s electrons in r²SCAN. Beside an H, those must also match the metals that hold the electrons in our DFT code. If that leaves no O or no metal, the most changed one is added, which is that within 4 Å whose 1s level the defect moves most, up or down. In, Ga and Zn count as bonded to O within 2.65, 2.35 and 2.5 Å, and to H within 2.45, 2.2 and 2.25, and H to O within 1.3. Against PySCF's r²SCAN with all electrons in 11 small molecules, the gradients at In, Ga and Zn were on average 10 to 12% too small with the usual potentials, and 2 to 4% with semicore ones, which free the next s and p shells. With either they were about 4% too small at O, and 3% too large at H. In four cells of amorphous InGaZnO₄, semicore potentials raised In's by 10%, Ga's by 9% and Zn's by 4%. No value here is corrected for that. In five defects' cells with the usual potentials, a cutoff of 600 eV or four k-points moved an element's in r²SCAN by under 1% on average. No larger cell was tried, and no second code has repeated a film. Against seven measured couplings of Zn, Ga and O in crystalline oxides and hydroxides, r²SCAN's median miss was 20%, which misses our bar of 15%, LAK's 20% and HSE06's 18%. r²SCAN's were 20 to 26% too small at three Ga, 43% at the one Zn, and up to 17% too large at three O. With semicore potentials, which we tried afterwards, its median miss was 18%. We found none at In or H, or in a film. Sites with no such form, which can be most of them, give no value. Two sites that lead to one form count once, and a quantity is over those that have it in all its methods. The methods share their atoms, so they can agree on a difference that is only the sample's scatter."], "members": [{"member": "5.84 g/cm³, cooled at 10 K/ps", "note": "Over 15 values, with a standard error of about 0.017. In 2, the form leaves a lasting rearrangement of the film. In 1, the form relaxes to another structure in HSE06.", "r²SCAN": 0.219, "LAK": 0.217, "HSE06": 0.22}, {"member": "5.53 g/cm³, cooled at 10 K/ps", "note": "Over 8 values, with a standard error of about 0.014. In 1, the form leaves a lasting rearrangement of the film.", "r²SCAN": 0.241, "LAK": 0.24, "HSE06": 0.242}, {"member": "5.24 g/cm³, cooled at 10 K/ps", "note": "Over 8 values, with a standard error of about 0.016. In 1, the form leaves a lasting rearrangement of the film.", "r²SCAN": 0.263, "LAK": 0.263, "HSE06": 0.264}, {"member": "4.75 g/cm³, cooled at 10 K/ps", "note": "Over 8 values, with a standard error of about 0.014. In 1, the form leaves a lasting rearrangement of the film.", "r²SCAN": 0.276, "LAK": 0.276, "HSE06": 0.277}], "agreement": {"margin": 0.024, "all methods": {"on_each_member's_sign": {"agree": 4, "disagree": 0}, "on_each_pair's_order": {"agree": 3, "disagree": 0, "too_close_to_tell": 3}}, "LAK against r²SCAN": {"on_each_member's_sign": {"agree": 4, "disagree": 0}, "on_each_pair's_order": {"agree": 3, "disagree": 0, "too_close_to_tell": 3}, "mean_difference": -0.00075, "mean_absolute_difference_as_percent_of_the_mean_size": 0.3, "mean_absolute_difference_in_changes_between_members_as_percent_of_their_mean_size": 3.6}, "HSE06 against r²SCAN": {"on_each_member's_sign": {"agree": 4, "disagree": 0}, "on_each_pair's_order": {"agree": 3, "disagree": 0, "too_close_to_tell": 3}, "mean_difference": 0.001, "mean_absolute_difference_as_percent_of_the_mean_size": 0.4, "mean_absolute_difference_in_changes_between_members_as_percent_of_their_mean_size": 0.0}}}, {"quantity": "the mean over a film of the size of ²H's C_Q at an H on metal at charge +2, in MHz", "methods_and_checks": ["Plane-wave PAW DFT in VASP 6.6.1, with the potentials In_d, Ga_d_GW, Zn, O and H, at 450 eV, in a periodic amorphous cell of about 72 metal atoms, made self-consistent at the one k-point (¼, ¼, ¼). Each run begins with a rough one in PBEsol, which in a charged cell gives a BRMIX warning, as it starts from neutral atoms. Every run is a single point at a structure that r²SCAN relaxed in our DFT code, in a cell that a learned potential had quenched. A defect's structure is a minimum from a search about one site. It needn't be the lowest there, nor its charge the stable one. The cell has one defect for about 100 O, and a uniform background cancels any charge. Its O are matched to the perfect film's by the least movement, which also names any vacant site, and a distance from the defect is from the nearest of that site and its H. r²SCAN and LAK are meta-GGAs, and HSE06 is a screened hybrid. A quadrupole coupling, as NMR sees it, is C_Q = eQV_zz/h, where V_zz is the largest principal value in size of the electric field gradient at the nucleus, with the atoms at rest and no spin. η is that tensor's asymmetry, from 0 to 1, and near 1 the sign of C_Q means little. Q is 2.85783 for ²H, −25.58 for ¹⁷O, 772 for ¹¹⁵In, 107 for ⁷¹Ga and 122 for ⁶⁷Zn, in mb (Pyykkö, Mol. Phys. 116, 1328, 2018), the last good to 8%. The cores are frozen, so their polarisation is left out. The atoms described are any H, any hydroxyl's O, the nearest metal to any H on metal and, where electrons are trapped, the nearby metal or pair of metals whose spheres gain most s electrons in r²SCAN. Beside an H, those must also match the metals that hold the electrons in our DFT code. If that leaves no O or no metal, the most changed one is added, which is that within 4 Å whose 1s level the defect moves most, up or down. In, Ga and Zn count as bonded to O within 2.65, 2.35 and 2.5 Å, and to H within 2.45, 2.2 and 2.25, and H to O within 1.3. Against PySCF's r²SCAN with all electrons in 11 small molecules, the gradients at In, Ga and Zn were on average 10 to 12% too small with the usual potentials, and 2 to 4% with semicore ones, which free the next s and p shells. With either they were about 4% too small at O, and 3% too large at H. In four cells of amorphous InGaZnO₄, semicore potentials raised In's by 10%, Ga's by 9% and Zn's by 4%. No value here is corrected for that. In five defects' cells with the usual potentials, a cutoff of 600 eV or four k-points moved an element's in r²SCAN by under 1% on average. No larger cell was tried, and no second code has repeated a film. Against seven measured couplings of Zn, Ga and O in crystalline oxides and hydroxides, r²SCAN's median miss was 20%, which misses our bar of 15%, LAK's 20% and HSE06's 18%. r²SCAN's were 20 to 26% too small at three Ga, 43% at the one Zn, and up to 17% too large at three O. With semicore potentials, which we tried afterwards, its median miss was 18%. We found none at In or H, or in a film. Sites with no such form, which can be most of them, give no value. Two sites that lead to one form count once, and a quantity is over those that have it in all its methods. The methods share their atoms, so they can agree on a difference that is only the sample's scatter."], "members": [{"member": "5.84 g/cm³, cooled at 10 K/ps", "note": "Over 15 values, with a standard error of about 0.003. In 2, the form leaves a lasting rearrangement of the film. In 1, the form relaxes to another structure in HSE06.", "r²SCAN": 0.053, "LAK": 0.055, "HSE06": 0.055}, {"member": "5.53 g/cm³, cooled at 10 K/ps", "note": "Over 8 values, with a standard error of about 0.006. In 1, the form leaves a lasting rearrangement of the film.", "r²SCAN": 0.059, "LAK": 0.062, "HSE06": 0.061}, {"member": "5.24 g/cm³, cooled at 10 K/ps", "note": "Over 8 values, with a standard error of about 0.004. In 1, the form leaves a lasting rearrangement of the film.", "r²SCAN": 0.068, "LAK": 0.071, "HSE06": 0.07}, {"member": "4.75 g/cm³, cooled at 10 K/ps", "note": "Over 8 values, with a standard error of about 0.006. In 1, the form leaves a lasting rearrangement of the film.", "r²SCAN": 0.064, "LAK": 0.067, "HSE06": 0.066}], "agreement": {"margin": 0.008, "all methods": {"on_each_member's_sign": {"agree": 4, "disagree": 0}, "on_each_pair's_order": {"agree": 3, "disagree": 0, "too_close_to_tell": 3}}, "LAK against r²SCAN": {"on_each_member's_sign": {"agree": 4, "disagree": 0}, "on_each_pair's_order": {"agree": 3, "disagree": 0, "too_close_to_tell": 3}, "mean_difference": 0.00275, "mean_absolute_difference_as_percent_of_the_mean_size": 4.5, "mean_absolute_difference_in_changes_between_members_as_percent_of_their_mean_size": 6.0}, "HSE06 against r²SCAN": {"on_each_member's_sign": {"agree": 4, "disagree": 0}, "on_each_pair's_order": {"agree": 3, "disagree": 0, "too_close_to_tell": 3}, "mean_difference": 0.002, "mean_absolute_difference_as_percent_of_the_mean_size": 3.3, "mean_absolute_difference_in_changes_between_members_as_percent_of_their_mean_size": 0.0}}}, {"quantity": "the mean over a film of the size of ²H's C_Q at an H on metal at charge 0, in MHz", "methods_and_checks": ["Plane-wave PAW DFT in VASP 6.6.1, with the potentials In_d, Ga_d_GW, Zn, O and H, at 450 eV, in a periodic amorphous cell of about 72 metal atoms, made self-consistent at the one k-point (¼, ¼, ¼). Each run begins with a rough one in PBEsol, which in a charged cell gives a BRMIX warning, as it starts from neutral atoms. Every run is a single point at a structure that r²SCAN relaxed in our DFT code, in a cell that a learned potential had quenched. A defect's structure is a minimum from a search about one site. It needn't be the lowest there, nor its charge the stable one. The cell has one defect for about 100 O, and a uniform background cancels any charge. Its O are matched to the perfect film's by the least movement, which also names any vacant site, and a distance from the defect is from the nearest of that site and its H. r²SCAN and LAK are meta-GGAs, and HSE06 is a screened hybrid. A quadrupole coupling, as NMR sees it, is C_Q = eQV_zz/h, where V_zz is the largest principal value in size of the electric field gradient at the nucleus, with the atoms at rest and no spin. η is that tensor's asymmetry, from 0 to 1, and near 1 the sign of C_Q means little. Q is 2.85783 for ²H, −25.58 for ¹⁷O, 772 for ¹¹⁵In, 107 for ⁷¹Ga and 122 for ⁶⁷Zn, in mb (Pyykkö, Mol. Phys. 116, 1328, 2018), the last good to 8%. The cores are frozen, so their polarisation is left out. The atoms described are any H, any hydroxyl's O, the nearest metal to any H on metal and, where electrons are trapped, the nearby metal or pair of metals whose spheres gain most s electrons in r²SCAN. Beside an H, those must also match the metals that hold the electrons in our DFT code. If that leaves no O or no metal, the most changed one is added, which is that within 4 Å whose 1s level the defect moves most, up or down. In, Ga and Zn count as bonded to O within 2.65, 2.35 and 2.5 Å, and to H within 2.45, 2.2 and 2.25, and H to O within 1.3. Against PySCF's r²SCAN with all electrons in 11 small molecules, the gradients at In, Ga and Zn were on average 10 to 12% too small with the usual potentials, and 2 to 4% with semicore ones, which free the next s and p shells. With either they were about 4% too small at O, and 3% too large at H. In four cells of amorphous InGaZnO₄, semicore potentials raised In's by 10%, Ga's by 9% and Zn's by 4%. No value here is corrected for that. In five defects' cells with the usual potentials, a cutoff of 600 eV or four k-points moved an element's in r²SCAN by under 1% on average. No larger cell was tried, and no second code has repeated a film. Against seven measured couplings of Zn, Ga and O in crystalline oxides and hydroxides, r²SCAN's median miss was 20%, which misses our bar of 15%, LAK's 20% and HSE06's 18%. r²SCAN's were 20 to 26% too small at three Ga, 43% at the one Zn, and up to 17% too large at three O. With semicore potentials, which we tried afterwards, its median miss was 18%. We found none at In or H, or in a film. Sites with no such form, which can be most of them, give no value. Two sites that lead to one form count once, and a quantity is over those that have it in all its methods. The methods share their atoms, so they can agree on a difference that is only the sample's scatter."], "members": [{"member": "5.84 g/cm³, cooled at 10 K/ps", "note": "Over 30 values, with a standard error of about 0.004. In 12, the form leaves a lasting rearrangement of the film. In 2, the form relaxes to another structure in HSE06.", "r²SCAN": 0.063, "LAK": 0.065, "HSE06": 0.065}, {"member": "5.53 g/cm³, cooled at 10 K/ps", "note": "Over 16 values, with a standard error of about 0.003. In 4, the form leaves a lasting rearrangement of the film. In 2, the form relaxes to another structure in HSE06.", "r²SCAN": 0.067, "LAK": 0.07, "HSE06": 0.069}, {"member": "5.24 g/cm³, cooled at 10 K/ps", "note": "Over 18 values, with a standard error of about 0.003. In 8, the form leaves a lasting rearrangement of the film.", "r²SCAN": 0.066, "LAK": 0.068, "HSE06": 0.067}, {"member": "4.75 g/cm³, cooled at 10 K/ps", "note": "Over 20 values, with a standard error of about 0.004. In 4, the form lies over another that a wider search found at its site. In 4, the form leaves a lasting rearrangement of the film.", "r²SCAN": 0.062, "LAK": 0.064, "HSE06": 0.063}], "agreement": {"margin": 0.006, "all methods": {"on_each_member's_sign": {"agree": 4, "disagree": 0}, "on_each_pair's_order": {"agree": 0, "disagree": 0, "too_close_to_tell": 6}}, "LAK against r²SCAN": {"on_each_member's_sign": {"agree": 4, "disagree": 0}, "on_each_pair's_order": {"agree": 0, "disagree": 0, "too_close_to_tell": 6}, "mean_difference": 0.00225, "mean_absolute_difference_as_percent_of_the_mean_size": 3.5, "mean_absolute_difference_in_changes_between_members_as_percent_of_their_mean_size": null}, "HSE06 against r²SCAN": {"on_each_member's_sign": {"agree": 4, "disagree": 0}, "on_each_pair's_order": {"agree": 0, "disagree": 0, "too_close_to_tell": 6}, "mean_difference": 0.0015, "mean_absolute_difference_as_percent_of_the_mean_size": 2.3, "mean_absolute_difference_in_changes_between_members_as_percent_of_their_mean_size": null}}}, {"quantity": "the mean over a film of the size of ¹¹⁵In's C_Q at the nearest metal to an H on metal at charge 0, in MHz", "methods_and_checks": ["Plane-wave PAW DFT in VASP 6.6.1, with the potentials In_d, Ga_d_GW, Zn, O and H, at 450 eV, in a periodic amorphous cell of about 72 metal atoms, made self-consistent at the one k-point (¼, ¼, ¼). Each run begins with a rough one in PBEsol, which in a charged cell gives a BRMIX warning, as it starts from neutral atoms. Every run is a single point at a structure that r²SCAN relaxed in our DFT code, in a cell that a learned potential had quenched. A defect's structure is a minimum from a search about one site. It needn't be the lowest there, nor its charge the stable one. The cell has one defect for about 100 O, and a uniform background cancels any charge. Its O are matched to the perfect film's by the least movement, which also names any vacant site, and a distance from the defect is from the nearest of that site and its H. r²SCAN and LAK are meta-GGAs, and HSE06 is a screened hybrid. A quadrupole coupling, as NMR sees it, is C_Q = eQV_zz/h, where V_zz is the largest principal value in size of the electric field gradient at the nucleus, with the atoms at rest and no spin. η is that tensor's asymmetry, from 0 to 1, and near 1 the sign of C_Q means little. Q is 2.85783 for ²H, −25.58 for ¹⁷O, 772 for ¹¹⁵In, 107 for ⁷¹Ga and 122 for ⁶⁷Zn, in mb (Pyykkö, Mol. Phys. 116, 1328, 2018), the last good to 8%. The cores are frozen, so their polarisation is left out. The atoms described are any H, any hydroxyl's O, the nearest metal to any H on metal and, where electrons are trapped, the nearby metal or pair of metals whose spheres gain most s electrons in r²SCAN. Beside an H, those must also match the metals that hold the electrons in our DFT code. If that leaves no O or no metal, the most changed one is added, which is that within 4 Å whose 1s level the defect moves most, up or down. In, Ga and Zn count as bonded to O within 2.65, 2.35 and 2.5 Å, and to H within 2.45, 2.2 and 2.25, and H to O within 1.3. Against PySCF's r²SCAN with all electrons in 11 small molecules, the gradients at In, Ga and Zn were on average 10 to 12% too small with the usual potentials, and 2 to 4% with semicore ones, which free the next s and p shells. With either they were about 4% too small at O, and 3% too large at H. In four cells of amorphous InGaZnO₄, semicore potentials raised In's by 10%, Ga's by 9% and Zn's by 4%. No value here is corrected for that. In five defects' cells with the usual potentials, a cutoff of 600 eV or four k-points moved an element's in r²SCAN by under 1% on average. No larger cell was tried, and no second code has repeated a film. Against seven measured couplings of Zn, Ga and O in crystalline oxides and hydroxides, r²SCAN's median miss was 20%, which misses our bar of 15%, LAK's 20% and HSE06's 18%. r²SCAN's were 20 to 26% too small at three Ga, 43% at the one Zn, and up to 17% too large at three O. With semicore potentials, which we tried afterwards, its median miss was 18%. We found none at In or H, or in a film. Sites with no such form, which can be most of them, give no value. Two sites that lead to one form count once, and a quantity is over those that have it in all its methods. The methods share their atoms, so they can agree on a difference that is only the sample's scatter."], "members": [{"member": "5.84 g/cm³, cooled at 10 K/ps", "note": "Over 8 values, with a standard error of about 48. In 4, the form leaves a lasting rearrangement of the film.", "r²SCAN": 343.0, "LAK": 339.0, "HSE06": 358.0}, {"member": "5.53 g/cm³, cooled at 10 K/ps", "note": "Over 6 values, with a standard error of about 85. In 2, the form relaxes to another structure in HSE06.", "r²SCAN": 388.0, "LAK": 382.0, "HSE06": 406.0}, {"member": "4.75 g/cm³, cooled at 10 K/ps", "note": "Over 6 values, with a standard error of about 64. In 1, the form lies over another that a wider search found at its site. In 1, the form leaves a lasting rearrangement of the film.", "r²SCAN": 283.0, "LAK": 278.0, "HSE06": 295.0}], "agreement": {"margin": 120.0, "all methods": {"on_each_member's_sign": {"agree": 3, "disagree": 0}, "on_each_pair's_order": {"agree": 0, "disagree": 0, "too_close_to_tell": 3}}, "LAK against r²SCAN": {"on_each_member's_sign": {"agree": 3, "disagree": 0}, "on_each_pair's_order": {"agree": 0, "disagree": 0, "too_close_to_tell": 3}, "mean_difference": -5.0, "mean_absolute_difference_as_percent_of_the_mean_size": 1.5, "mean_absolute_difference_in_changes_between_members_as_percent_of_their_mean_size": null}, "HSE06 against r²SCAN": {"on_each_member's_sign": {"agree": 3, "disagree": 0}, "on_each_pair's_order": {"agree": 0, "disagree": 0, "too_close_to_tell": 3}, "mean_difference": 15.0, "mean_absolute_difference_as_percent_of_the_mean_size": 4.4, "mean_absolute_difference_in_changes_between_members_as_percent_of_their_mean_size": null}}}, {"quantity": "the mean over a film of the size of ¹⁷O's C_Q at a hydroxyl's O at charge +2, in MHz", "methods_and_checks": ["Plane-wave PAW DFT in VASP 6.6.1, with the potentials In_d, Ga_d_GW, Zn, O and H, at 450 eV, in a periodic amorphous cell of about 72 metal atoms, made self-consistent at the one k-point (¼, ¼, ¼). Each run begins with a rough one in PBEsol, which in a charged cell gives a BRMIX warning, as it starts from neutral atoms. Every run is a single point at a structure that r²SCAN relaxed in our DFT code, in a cell that a learned potential had quenched. A defect's structure is a minimum from a search about one site. It needn't be the lowest there, nor its charge the stable one. The cell has one defect for about 100 O, and a uniform background cancels any charge. Its O are matched to the perfect film's by the least movement, which also names any vacant site, and a distance from the defect is from the nearest of that site and its H. r²SCAN and LAK are meta-GGAs, and HSE06 is a screened hybrid. A quadrupole coupling, as NMR sees it, is C_Q = eQV_zz/h, where V_zz is the largest principal value in size of the electric field gradient at the nucleus, with the atoms at rest and no spin. η is that tensor's asymmetry, from 0 to 1, and near 1 the sign of C_Q means little. Q is 2.85783 for ²H, −25.58 for ¹⁷O, 772 for ¹¹⁵In, 107 for ⁷¹Ga and 122 for ⁶⁷Zn, in mb (Pyykkö, Mol. Phys. 116, 1328, 2018), the last good to 8%. The cores are frozen, so their polarisation is left out. The atoms described are any H, any hydroxyl's O, the nearest metal to any H on metal and, where electrons are trapped, the nearby metal or pair of metals whose spheres gain most s electrons in r²SCAN. Beside an H, those must also match the metals that hold the electrons in our DFT code. If that leaves no O or no metal, the most changed one is added, which is that within 4 Å whose 1s level the defect moves most, up or down. In, Ga and Zn count as bonded to O within 2.65, 2.35 and 2.5 Å, and to H within 2.45, 2.2 and 2.25, and H to O within 1.3. Against PySCF's r²SCAN with all electrons in 11 small molecules, the gradients at In, Ga and Zn were on average 10 to 12% too small with the usual potentials, and 2 to 4% with semicore ones, which free the next s and p shells. With either they were about 4% too small at O, and 3% too large at H. In four cells of amorphous InGaZnO₄, semicore potentials raised In's by 10%, Ga's by 9% and Zn's by 4%. No value here is corrected for that. In five defects' cells with the usual potentials, a cutoff of 600 eV or four k-points moved an element's in r²SCAN by under 1% on average. No larger cell was tried, and no second code has repeated a film. Against seven measured couplings of Zn, Ga and O in crystalline oxides and hydroxides, r²SCAN's median miss was 20%, which misses our bar of 15%, LAK's 20% and HSE06's 18%. r²SCAN's were 20 to 26% too small at three Ga, 43% at the one Zn, and up to 17% too large at three O. With semicore potentials, which we tried afterwards, its median miss was 18%. We found none at In or H, or in a film. Sites with no such form, which can be most of them, give no value. Two sites that lead to one form count once, and a quantity is over those that have it in all its methods. The methods share their atoms, so they can agree on a difference that is only the sample's scatter."], "members": [{"member": "5.84 g/cm³, cooled at 10 K/ps", "note": "Over 15 values, with a standard error of about 0.24. In 2, the form leaves a lasting rearrangement of the film. In 1, the form relaxes to another structure in HSE06.", "r²SCAN": 5.52, "LAK": 5.63, "HSE06": 5.6}, {"member": "5.53 g/cm³, cooled at 10 K/ps", "note": "Over 8 values, with a standard error of about 0.36. In 1, the form leaves a lasting rearrangement of the film.", "r²SCAN": 5.83, "LAK": 5.92, "HSE06": 5.89}, {"member": "5.24 g/cm³, cooled at 10 K/ps", "note": "Over 8 values, with a standard error of about 0.42. In 1, the form leaves a lasting rearrangement of the film.", "r²SCAN": 6.18, "LAK": 6.28, "HSE06": 6.25}, {"member": "4.75 g/cm³, cooled at 10 K/ps", "note": "Over 8 values, with a standard error of about 0.49. In 1, the form leaves a lasting rearrangement of the film.", "r²SCAN": 6.62, "LAK": 6.6, "HSE06": 6.7}], "agreement": {"margin": 0.7, "all methods": {"on_each_member's_sign": {"agree": 4, "disagree": 0}, "on_each_pair's_order": {"agree": 1, "disagree": 0, "too_close_to_tell": 5}}, "LAK against r²SCAN": {"on_each_member's_sign": {"agree": 4, "disagree": 0}, "on_each_pair's_order": {"agree": 1, "disagree": 0, "too_close_to_tell": 5}, "mean_difference": 0.07, "mean_absolute_difference_as_percent_of_the_mean_size": 1.3, "mean_absolute_difference_in_changes_between_members_as_percent_of_their_mean_size": null}, "HSE06 against r²SCAN": {"on_each_member's_sign": {"agree": 4, "disagree": 0}, "on_each_pair's_order": {"agree": 2, "disagree": 0, "too_close_to_tell": 4}, "mean_difference": 0.0725, "mean_absolute_difference_as_percent_of_the_mean_size": 1.2, "mean_absolute_difference_in_changes_between_members_as_percent_of_their_mean_size": null}}}, {"quantity": "the mean over a film of the size of ¹⁷O's C_Q at the most changed O within 4 Å at charge 0, in MHz", "methods_and_checks": ["Plane-wave PAW DFT in VASP 6.6.1, with the potentials In_d, Ga_d_GW, Zn, O and H, at 450 eV, in a periodic amorphous cell of about 72 metal atoms, made self-consistent at the one k-point (¼, ¼, ¼). Each run begins with a rough one in PBEsol, which in a charged cell gives a BRMIX warning, as it starts from neutral atoms. Every run is a single point at a structure that r²SCAN relaxed in our DFT code, in a cell that a learned potential had quenched. A defect's structure is a minimum from a search about one site. It needn't be the lowest there, nor its charge the stable one. The cell has one defect for about 100 O, and a uniform background cancels any charge. Its O are matched to the perfect film's by the least movement, which also names any vacant site, and a distance from the defect is from the nearest of that site and its H. r²SCAN and LAK are meta-GGAs, and HSE06 is a screened hybrid. A quadrupole coupling, as NMR sees it, is C_Q = eQV_zz/h, where V_zz is the largest principal value in size of the electric field gradient at the nucleus, with the atoms at rest and no spin. η is that tensor's asymmetry, from 0 to 1, and near 1 the sign of C_Q means little. Q is 2.85783 for ²H, −25.58 for ¹⁷O, 772 for ¹¹⁵In, 107 for ⁷¹Ga and 122 for ⁶⁷Zn, in mb (Pyykkö, Mol. Phys. 116, 1328, 2018), the last good to 8%. The cores are frozen, so their polarisation is left out. The atoms described are any H, any hydroxyl's O, the nearest metal to any H on metal and, where electrons are trapped, the nearby metal or pair of metals whose spheres gain most s electrons in r²SCAN. Beside an H, those must also match the metals that hold the electrons in our DFT code. If that leaves no O or no metal, the most changed one is added, which is that within 4 Å whose 1s level the defect moves most, up or down. In, Ga and Zn count as bonded to O within 2.65, 2.35 and 2.5 Å, and to H within 2.45, 2.2 and 2.25, and H to O within 1.3. Against PySCF's r²SCAN with all electrons in 11 small molecules, the gradients at In, Ga and Zn were on average 10 to 12% too small with the usual potentials, and 2 to 4% with semicore ones, which free the next s and p shells. With either they were about 4% too small at O, and 3% too large at H. In four cells of amorphous InGaZnO₄, semicore potentials raised In's by 10%, Ga's by 9% and Zn's by 4%. No value here is corrected for that. In five defects' cells with the usual potentials, a cutoff of 600 eV or four k-points moved an element's in r²SCAN by under 1% on average. No larger cell was tried, and no second code has repeated a film. Against seven measured couplings of Zn, Ga and O in crystalline oxides and hydroxides, r²SCAN's median miss was 20%, which misses our bar of 15%, LAK's 20% and HSE06's 18%. r²SCAN's were 20 to 26% too small at three Ga, 43% at the one Zn, and up to 17% too large at three O. With semicore potentials, which we tried afterwards, its median miss was 18%. We found none at In or H, or in a film. Sites with no such form, which can be most of them, give no value. Two sites that lead to one form count once, and a quantity is over those that have it in all its methods. The methods share their atoms, so they can agree on a difference that is only the sample's scatter."], "members": [{"member": "5.84 g/cm³, cooled at 10 K/ps", "note": "Over 15 values, with a standard error of about 0.28. In 6, the form leaves a lasting rearrangement of the film. In 1, the form relaxes to another structure in HSE06.", "r²SCAN": 3.97, "LAK": 3.73, "HSE06": 4.12}, {"member": "5.53 g/cm³, cooled at 10 K/ps", "note": "Over 8 values, with a standard error of about 0.43. In 2, the form leaves a lasting rearrangement of the film. In 1, the form relaxes to another structure in HSE06.", "r²SCAN": 4.09, "LAK": 3.82, "HSE06": 4.24}, {"member": "5.24 g/cm³, cooled at 10 K/ps", "note": "Over 9 values, with a standard error of about 0.45. In 4, the form leaves a lasting rearrangement of the film.", "r²SCAN": 3.5, "LAK": 3.29, "HSE06": 3.62}, {"member": "4.75 g/cm³, cooled at 10 K/ps", "note": "Over 10 values, with a standard error of about 0.35. In 2, the form lies over another that a wider search found at its site. In 2, the form leaves a lasting rearrangement of the film.", "r²SCAN": 4.24, "LAK": 3.93, "HSE06": 4.43}], "agreement": {"margin": 0.63, "all methods": {"on_each_member's_sign": {"agree": 4, "disagree": 0}, "on_each_pair's_order": {"agree": 1, "disagree": 0, "too_close_to_tell": 5}}, "LAK against r²SCAN": {"on_each_member's_sign": {"agree": 4, "disagree": 0}, "on_each_pair's_order": {"agree": 1, "disagree": 0, "too_close_to_tell": 5}, "mean_difference": -0.258, "mean_absolute_difference_as_percent_of_the_mean_size": 6.5, "mean_absolute_difference_in_changes_between_members_as_percent_of_their_mean_size": null}, "HSE06 against r²SCAN": {"on_each_member's_sign": {"agree": 4, "disagree": 0}, "on_each_pair's_order": {"agree": 1, "disagree": 0, "too_close_to_tell": 5}, "mean_difference": 0.152, "mean_absolute_difference_as_percent_of_the_mean_size": 3.9, "mean_absolute_difference_in_changes_between_members_as_percent_of_their_mean_size": null}}}, {"quantity": "the mean over a film of the size of ⁶⁷Zn's C_Q at the nearest metal to an H on metal at charge 0, in MHz", "methods_and_checks": ["Plane-wave PAW DFT in VASP 6.6.1, with the potentials In_d, Ga_d_GW, Zn, O and H, at 450 eV, in a periodic amorphous cell of about 72 metal atoms, made self-consistent at the one k-point (¼, ¼, ¼). Each run begins with a rough one in PBEsol, which in a charged cell gives a BRMIX warning, as it starts from neutral atoms. Every run is a single point at a structure that r²SCAN relaxed in our DFT code, in a cell that a learned potential had quenched. A defect's structure is a minimum from a search about one site. It needn't be the lowest there, nor its charge the stable one. The cell has one defect for about 100 O, and a uniform background cancels any charge. Its O are matched to the perfect film's by the least movement, which also names any vacant site, and a distance from the defect is from the nearest of that site and its H. r²SCAN and LAK are meta-GGAs, and HSE06 is a screened hybrid. A quadrupole coupling, as NMR sees it, is C_Q = eQV_zz/h, where V_zz is the largest principal value in size of the electric field gradient at the nucleus, with the atoms at rest and no spin. η is that tensor's asymmetry, from 0 to 1, and near 1 the sign of C_Q means little. Q is 2.85783 for ²H, −25.58 for ¹⁷O, 772 for ¹¹⁵In, 107 for ⁷¹Ga and 122 for ⁶⁷Zn, in mb (Pyykkö, Mol. Phys. 116, 1328, 2018), the last good to 8%. The cores are frozen, so their polarisation is left out. The atoms described are any H, any hydroxyl's O, the nearest metal to any H on metal and, where electrons are trapped, the nearby metal or pair of metals whose spheres gain most s electrons in r²SCAN. Beside an H, those must also match the metals that hold the electrons in our DFT code. If that leaves no O or no metal, the most changed one is added, which is that within 4 Å whose 1s level the defect moves most, up or down. In, Ga and Zn count as bonded to O within 2.65, 2.35 and 2.5 Å, and to H within 2.45, 2.2 and 2.25, and H to O within 1.3. Against PySCF's r²SCAN with all electrons in 11 small molecules, the gradients at In, Ga and Zn were on average 10 to 12% too small with the usual potentials, and 2 to 4% with semicore ones, which free the next s and p shells. With either they were about 4% too small at O, and 3% too large at H. In four cells of amorphous InGaZnO₄, semicore potentials raised In's by 10%, Ga's by 9% and Zn's by 4%. No value here is corrected for that. In five defects' cells with the usual potentials, a cutoff of 600 eV or four k-points moved an element's in r²SCAN by under 1% on average. No larger cell was tried, and no second code has repeated a film. Against seven measured couplings of Zn, Ga and O in crystalline oxides and hydroxides, r²SCAN's median miss was 20%, which misses our bar of 15%, LAK's 20% and HSE06's 18%. r²SCAN's were 20 to 26% too small at three Ga, 43% at the one Zn, and up to 17% too large at three O. With semicore potentials, which we tried afterwards, its median miss was 18%. We found none at In or H, or in a film. Sites with no such form, which can be most of them, give no value. Two sites that lead to one form count once, and a quantity is over those that have it in all its methods. The methods share their atoms, so they can agree on a difference that is only the sample's scatter."], "members": [{"member": "5.84 g/cm³, cooled at 10 K/ps", "note": "Over 14 values, with a standard error of about 1.9. In 5, the form leaves a lasting rearrangement of the film. In 2, the form relaxes to another structure in HSE06.", "r²SCAN": 18.1, "LAK": 18.4, "HSE06": 18.6}, {"member": "5.53 g/cm³, cooled at 10 K/ps", "note": "Over 4 values, with a standard error of about 8.9. In 2, the form leaves a lasting rearrangement of the film.", "r²SCAN": 21.1, "LAK": 21.3, "HSE06": 21.7}, {"member": "5.24 g/cm³, cooled at 10 K/ps", "note": "Over 6 values, with a standard error of about 3.2. In 4, the form leaves a lasting rearrangement of the film.", "r²SCAN": 24.6, "LAK": 24.8, "HSE06": 25.4}, {"member": "4.75 g/cm³, cooled at 10 K/ps", "note": "Over 6 values, with a standard error of about 3.2. In 2, the form lies over another that a wider search found at its site. In 1, the form leaves a lasting rearrangement of the film.", "r²SCAN": 20.4, "LAK": 20.5, "HSE06": 21.0}], "agreement": {"margin": 12.6, "all methods": {"on_each_member's_sign": {"agree": 4, "disagree": 0}, "on_each_pair's_order": {"agree": 0, "disagree": 0, "too_close_to_tell": 6}}, "LAK against r²SCAN": {"on_each_member's_sign": {"agree": 4, "disagree": 0}, "on_each_pair's_order": {"agree": 0, "disagree": 0, "too_close_to_tell": 6}, "mean_difference": 0.2, "mean_absolute_difference_as_percent_of_the_mean_size": 1.0, "mean_absolute_difference_in_changes_between_members_as_percent_of_their_mean_size": null}, "HSE06 against r²SCAN": {"on_each_member's_sign": {"agree": 4, "disagree": 0}, "on_each_pair's_order": {"agree": 0, "disagree": 0, "too_close_to_tell": 6}, "mean_difference": 0.625, "mean_absolute_difference_as_percent_of_the_mean_size": 3.0, "mean_absolute_difference_in_changes_between_members_as_percent_of_their_mean_size": null}}}, {"quantity": "the mean over a film of the size of ⁷¹Ga's C_Q at the nearest metal to an H on metal at charge +2, in MHz", "methods_and_checks": ["Plane-wave PAW DFT in VASP 6.6.1, with the potentials In_d, Ga_d_GW, Zn, O and H, at 450 eV, in a periodic amorphous cell of about 72 metal atoms, made self-consistent at the one k-point (¼, ¼, ¼). Each run begins with a rough one in PBEsol, which in a charged cell gives a BRMIX warning, as it starts from neutral atoms. Every run is a single point at a structure that r²SCAN relaxed in our DFT code, in a cell that a learned potential had quenched. A defect's structure is a minimum from a search about one site. It needn't be the lowest there, nor its charge the stable one. The cell has one defect for about 100 O, and a uniform background cancels any charge. Its O are matched to the perfect film's by the least movement, which also names any vacant site, and a distance from the defect is from the nearest of that site and its H. r²SCAN and LAK are meta-GGAs, and HSE06 is a screened hybrid. A quadrupole coupling, as NMR sees it, is C_Q = eQV_zz/h, where V_zz is the largest principal value in size of the electric field gradient at the nucleus, with the atoms at rest and no spin. η is that tensor's asymmetry, from 0 to 1, and near 1 the sign of C_Q means little. Q is 2.85783 for ²H, −25.58 for ¹⁷O, 772 for ¹¹⁵In, 107 for ⁷¹Ga and 122 for ⁶⁷Zn, in mb (Pyykkö, Mol. Phys. 116, 1328, 2018), the last good to 8%. The cores are frozen, so their polarisation is left out. The atoms described are any H, any hydroxyl's O, the nearest metal to any H on metal and, where electrons are trapped, the nearby metal or pair of metals whose spheres gain most s electrons in r²SCAN. Beside an H, those must also match the metals that hold the electrons in our DFT code. If that leaves no O or no metal, the most changed one is added, which is that within 4 Å whose 1s level the defect moves most, up or down. In, Ga and Zn count as bonded to O within 2.65, 2.35 and 2.5 Å, and to H within 2.45, 2.2 and 2.25, and H to O within 1.3. Against PySCF's r²SCAN with all electrons in 11 small molecules, the gradients at In, Ga and Zn were on average 10 to 12% too small with the usual potentials, and 2 to 4% with semicore ones, which free the next s and p shells. With either they were about 4% too small at O, and 3% too large at H. In four cells of amorphous InGaZnO₄, semicore potentials raised In's by 10%, Ga's by 9% and Zn's by 4%. No value here is corrected for that. In five defects' cells with the usual potentials, a cutoff of 600 eV or four k-points moved an element's in r²SCAN by under 1% on average. No larger cell was tried, and no second code has repeated a film. Against seven measured couplings of Zn, Ga and O in crystalline oxides and hydroxides, r²SCAN's median miss was 20%, which misses our bar of 15%, LAK's 20% and HSE06's 18%. r²SCAN's were 20 to 26% too small at three Ga, 43% at the one Zn, and up to 17% too large at three O. With semicore potentials, which we tried afterwards, its median miss was 18%. We found none at In or H, or in a film. Sites with no such form, which can be most of them, give no value. Two sites that lead to one form count once, and a quantity is over those that have it in all its methods. The methods share their atoms, so they can agree on a difference that is only the sample's scatter."], "members": [{"member": "5.84 g/cm³, cooled at 10 K/ps", "note": "Over 6 values, with a standard error of about 2.0. In 1, the form leaves a lasting rearrangement of the film.", "r²SCAN": 15.2, "LAK": 15.2, "HSE06": 15.7}, {"member": "5.53 g/cm³, cooled at 10 K/ps", "note": "Over 4 values, with a standard error of about 1.7. In 1, the form leaves a lasting rearrangement of the film.", "r²SCAN": 12.3, "LAK": 12.3, "HSE06": 12.8}, {"member": "5.24 g/cm³, cooled at 10 K/ps", "note": "Over 6 values, with a standard error of about 2.2. In 1, the form leaves a lasting rearrangement of the film.", "r²SCAN": 14.1, "LAK": 14.1, "HSE06": 14.7}, {"member": "4.75 g/cm³, cooled at 10 K/ps", "note": "Over 6 values, with a standard error of about 3.3.", "r²SCAN": 17.7, "LAK": 17.8, "HSE06": 18.4}], "agreement": {"margin": 4.6, "all methods": {"on_each_member's_sign": {"agree": 4, "disagree": 0}, "on_each_pair's_order": {"agree": 1, "disagree": 0, "too_close_to_tell": 5}}, "LAK against r²SCAN": {"on_each_member's_sign": {"agree": 4, "disagree": 0}, "on_each_pair's_order": {"agree": 1, "disagree": 0, "too_close_to_tell": 5}, "mean_difference": 0.025, "mean_absolute_difference_as_percent_of_the_mean_size": 0.2, "mean_absolute_difference_in_changes_between_members_as_percent_of_their_mean_size": null}, "HSE06 against r²SCAN": {"on_each_member's_sign": {"agree": 4, "disagree": 0}, "on_each_pair's_order": {"agree": 1, "disagree": 0, "too_close_to_tell": 5}, "mean_difference": 0.575, "mean_absolute_difference_as_percent_of_the_mean_size": 3.9, "mean_absolute_difference_in_changes_between_members_as_percent_of_their_mean_size": null}}}, {"quantity": "the mean over a film of the size of ⁷¹Ga's C_Q at the nearest metal to an H on metal at charge 0, in MHz", "methods_and_checks": ["Plane-wave PAW DFT in VASP 6.6.1, with the potentials In_d, Ga_d_GW, Zn, O and H, at 450 eV, in a periodic amorphous cell of about 72 metal atoms, made self-consistent at the one k-point (¼, ¼, ¼). Each run begins with a rough one in PBEsol, which in a charged cell gives a BRMIX warning, as it starts from neutral atoms. Every run is a single point at a structure that r²SCAN relaxed in our DFT code, in a cell that a learned potential had quenched. A defect's structure is a minimum from a search about one site. It needn't be the lowest there, nor its charge the stable one. The cell has one defect for about 100 O, and a uniform background cancels any charge. Its O are matched to the perfect film's by the least movement, which also names any vacant site, and a distance from the defect is from the nearest of that site and its H. r²SCAN and LAK are meta-GGAs, and HSE06 is a screened hybrid. A quadrupole coupling, as NMR sees it, is C_Q = eQV_zz/h, where V_zz is the largest principal value in size of the electric field gradient at the nucleus, with the atoms at rest and no spin. η is that tensor's asymmetry, from 0 to 1, and near 1 the sign of C_Q means little. Q is 2.85783 for ²H, −25.58 for ¹⁷O, 772 for ¹¹⁵In, 107 for ⁷¹Ga and 122 for ⁶⁷Zn, in mb (Pyykkö, Mol. Phys. 116, 1328, 2018), the last good to 8%. The cores are frozen, so their polarisation is left out. The atoms described are any H, any hydroxyl's O, the nearest metal to any H on metal and, where electrons are trapped, the nearby metal or pair of metals whose spheres gain most s electrons in r²SCAN. Beside an H, those must also match the metals that hold the electrons in our DFT code. If that leaves no O or no metal, the most changed one is added, which is that within 4 Å whose 1s level the defect moves most, up or down. In, Ga and Zn count as bonded to O within 2.65, 2.35 and 2.5 Å, and to H within 2.45, 2.2 and 2.25, and H to O within 1.3. Against PySCF's r²SCAN with all electrons in 11 small molecules, the gradients at In, Ga and Zn were on average 10 to 12% too small with the usual potentials, and 2 to 4% with semicore ones, which free the next s and p shells. With either they were about 4% too small at O, and 3% too large at H. In four cells of amorphous InGaZnO₄, semicore potentials raised In's by 10%, Ga's by 9% and Zn's by 4%. No value here is corrected for that. In five defects' cells with the usual potentials, a cutoff of 600 eV or four k-points moved an element's in r²SCAN by under 1% on average. No larger cell was tried, and no second code has repeated a film. Against seven measured couplings of Zn, Ga and O in crystalline oxides and hydroxides, r²SCAN's median miss was 20%, which misses our bar of 15%, LAK's 20% and HSE06's 18%. r²SCAN's were 20 to 26% too small at three Ga, 43% at the one Zn, and up to 17% too large at three O. With semicore potentials, which we tried afterwards, its median miss was 18%. We found none at In or H, or in a film. Sites with no such form, which can be most of them, give no value. Two sites that lead to one form count once, and a quantity is over those that have it in all its methods. The methods share their atoms, so they can agree on a difference that is only the sample's scatter."], "members": [{"member": "5.84 g/cm³, cooled at 10 K/ps", "note": "Over 7 values, with a standard error of about 2.6. In 3, the form leaves a lasting rearrangement of the film.", "r²SCAN": 14.6, "LAK": 14.5, "HSE06": 14.9}, {"member": "5.53 g/cm³, cooled at 10 K/ps", "note": "Over 6 values, with a standard error of about 2.6. In 2, the form leaves a lasting rearrangement of the film.", "r²SCAN": 14.2, "LAK": 14.3, "HSE06": 14.8}, {"member": "5.24 g/cm³, cooled at 10 K/ps", "note": "Over 9 values, with a standard error of about 1.7. In 3, the form leaves a lasting rearrangement of the film.", "r²SCAN": 17.0, "LAK": 17.1, "HSE06": 17.5}, {"member": "4.75 g/cm³, cooled at 10 K/ps", "note": "Over 8 values, with a standard error of about 3.9. In 2, the form leaves a lasting rearrangement of the film. In 1, the form lies over another that a wider search found at its site.", "r²SCAN": 19.6, "LAK": 19.5, "HSE06": 20.1}], "agreement": {"margin": 5.5, "all methods": {"on_each_member's_sign": {"agree": 4, "disagree": 0}, "on_each_pair's_order": {"agree": 0, "disagree": 0, "too_close_to_tell": 6}}, "LAK against r²SCAN": {"on_each_member's_sign": {"agree": 4, "disagree": 0}, "on_each_pair's_order": {"agree": 0, "disagree": 0, "too_close_to_tell": 6}, "mean_difference": 0.0, "mean_absolute_difference_as_percent_of_the_mean_size": 0.6, "mean_absolute_difference_in_changes_between_members_as_percent_of_their_mean_size": null}, "HSE06 against r²SCAN": {"on_each_member's_sign": {"agree": 4, "disagree": 0}, "on_each_pair's_order": {"agree": 0, "disagree": 0, "too_close_to_tell": 6}, "mean_difference": 0.475, "mean_absolute_difference_as_percent_of_the_mean_size": 2.9, "mean_absolute_difference_in_changes_between_members_as_percent_of_their_mean_size": null}}}]}